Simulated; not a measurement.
{"formula": "CeScI6", "space_group": "P-31m", "property": "magnetic ground state among collinear orders", "method": {"name": "r²SCAN+rVV10", "program": "dft", "known_error": "On compounds of Ce, Yb and the actinides in our tests, it told rightly whether a magnet has a net moment or is an antiferromagnet in 29 of 41, and gave moments to 30 of 43 that have no magnetic order. Its competing phases and elements may have used any of our builds. Put on one zero, their energies agreed within 0.13 meV per atom in nine of ten, but about one magnetic run in fifty ended in another state."}, "notes": ["The moments are spins alone, and a site's is that within a sphere whose radius is about 0.4 of its atom's shortest bond.", "The values with spin–orbit coupling rest on a further run, with no atom moved and the spins started along c. All the others leave it out. A small change in Ce's spin doesn't show that the coupling matters little.", "r²SCAN leaves the 4f electron of trivalent Ce at the Fermi level, which can make an insulator a metal. A partly filled 4f shell has several states in r²SCAN, and a calculation can end in one that is up to 0.1 eV per atom above the lowest.", "The moment on Ce is the spin alone, without the orbital moment, which opposes the spin and is usually larger."], "caution": "Some of these results are doubtful; see the notes after them.", "structure": {"cell": {"a": 7.292, "c": 7.537}, "sites": [["Ce", "1a", 0, 0, 0], ["Sc", "1b", 0, 0, 0.5], ["I", "6k", 0.3231, 0, 0.2746]], "relaxed_in": "r²SCAN+rVV10", "starting_structure": "a calculated one from the Alexandria database"}, "values": {"magnetic_order": "ferromagnetic", "kind_of_order_is_decided_in_this_method": false, "net_moment_μB_per_formula_unit": 1.0, "magnetisation_T": 0.034, "site_moments_μB": {"Ce": 1.03}, "with_spin_orbit": {"sizes_of_spin_moments_μB": {"Ce": 1.02}, "net_spin_moment_μB_per_formula_unit": 0.99}, "without_it_on_the_same_k_points": {"sizes_of_spin_moments_μB": {"Ce": 1.03}, "net_spin_moment_μB_per_formula_unit": 1.0}, "list_of_orders": [{"order": "spins opposed in none of the Ce–Ce pairs at 7.29 Å and all at 7.54 Å", "energy_meV_per_magnetic_atom": -223}, {"order": "spins opposed in 2/3 of the Ce–Ce pairs at 7.29 Å and all at 7.54 Å", "energy_meV_per_magnetic_atom": -145}, {"order": "spins opposed in 2/3 of the Ce–Ce pairs at 7.29 Å and none at 7.54 Å", "energy_meV_per_magnetic_atom": -144}, {"order": "parallel spins", "energy_meV_per_magnetic_atom": 0}]}, "ground_state": {"method": "r²SCAN+rVV10", "program": "dft", "energy_above_hull_meV_per_atom": 74}, "notes_on_the_results": {"notes": ["By their coarse meshes of k-points, the list's energies can be several meV off.", "The crystal's relaxation began in space group C2/m with 8 atoms in the primitive cell, and ended within 0.03 Å of the higher symmetry of space group P-31m.", "The magnetic order is undecided, since the runs disagree on how the lowest states rank. One of them has opposed spins and no net moment, and the values are for another.", "This is the lowest state found from nine collinear starts. The list's distances and energies, per Ce, are from rougher runs with fewer k-points, on the structure relaxed from parallel spins. With the two compared states relaxed and with the full k-points, the lowest of them no longer lies lower. The list leaves out the state without moments, which lies at +447.", "Started afresh as the opposed orders were, parallel spins lie at −223 meV per Ce too, with another filling of the orbitals. So the differences from parallel spins in the list aren't couplings of the spins, and the order is in doubt.", "Beside the open 4f shell of trivalent Ce, the gap in r²SCAN+rVV10 usually opens at the 4f levels, and one of this size was typically a third of HSE06's in our tests."]}}